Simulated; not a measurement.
{"material": "amorphous Si₅₈Ca₃₄Al₈ oxynitride with 32% N", "family": "silicate glasses and oxynitrides", "design": {"base": "Si", "second": "Al", "second_percent": 8, "third": "Ca", "third_percent": 34, "fourth": null, "fourth_percent": 0, "nitrogen": 32}, "nominal_atomic_percent": {"Al": 3.34, "Ca": 14.19, "N": 18.65, "O": 39.63, "Si": 24.2}, "method": "One cell of this glass, which learned potentials quenched from the melt and DFT then relaxed. One cell's values scatter about the glass's. Springs kept the hot anions from pairing. So fast a quench leaves more disorder than a real glass has, and the composition may really crystallise or unmix. VASP then calculated the cells in r²SCAN+rVV10 at one k-point, without spin. A cell counts as relaxed if no force is over 0.15 eV/Å. A learned potential proposes how the ions follow a strain or a field, and directions in which it slides are pinned. That can leave one cell's modulus a fifth too high. The moduli are Voigt's averages, an upper bound. Neighbours are counted within 1.32 times the cation's usual distance to its three nearest anions, and their means are over the cations. The mean bond length averages each kind of bond's median. The formation energy is from the elements' crystals and molecules, whose runs had their own cutoff and k-meshes, with no correction. The electrons' responses are plain r²SCAN's. The spectrum is of independent electrons on a finer mesh, with the empty bands raised by HSE06's shift. Tauc's line is fitted where α is 30,000 to 200,000 per cm, and no gap is given where it ends well below the cells' lowest transitions. The index is at 633 nm, from ε∞ in a finite field, with that spectrum's dispersion.", "check_against_measurements": {"summary": "Against measurements on dense films and bulk glasses of oxides and oxynitrides, this method's mean error, and its root-mean-square error in a change, were: density 1% low and 5% (45 cases); Young's modulus 18% low and 21% (29 cases); index 1% high and 3% (34 cases); dielectric constant κ 3% low and 37% (76 cases); Tauc gap 13% low and 23% (31 cases, and 1 with no value). Over amorphous materials of all sorts, they were 1% high and 2% for 50 bond lengths, and 1% high and 13% for 53 coordination numbers. No formation energy or thermal conductivity was compared.", "properties": {"density": {"bar": "met", "least_change_taken_as_resolved": "12%"}, "Young's modulus": {"bar": "missed, with an error in a change of 21% (23% among films), against a bar of 11% and 64% for predicting no change", "least_change_taken_as_resolved": "26%"}, "refractive index": {"bar": "missed, with an error in a change of 4.1% among films, against a bar of 3.5% and 19% for predicting no change", "least_change_taken_as_resolved": "7%"}, "dielectric constant κ": {"bar": "missed, with an error in a change of 37% (45% among films), against a bar of 15% and 90% for predicting no change", "least_change_taken_as_resolved": "45%"}, "Tauc gap": {"bar": "missed, with an error in a change of 23%, against a bar of 9% and 39% for predicting no change", "least_change_taken_as_resolved": "26%"}, "mean bond length": {"bar": "missed, with an error in a change of 2.7% among films, against a bar of 2% and 22% for predicting no change", "least_change_taken_as_resolved": "4%"}, "mean coordination number": {"bar": "missed, with an error in a change of 13% (15% among films), against a bar of 10% and 69% for predicting no change", "least_change_taken_as_resolved": "17%"}}}, "atoms_in_the_cell": {"Al": 3, "Ca": 14, "N": 19, "O": 40, "Si": 25}, "density_g_per_cm3": 2.899, "youngs_modulus_gpa": 106.617, "mean_coordination": 4.833, "mean_bond_length_angstrom": 2.03, "formation_energy_ev_per_atom": -2.513, "static_dielectric_constant": 9.844, "refractive_index": 1.768, "tauc_gap_ev": 5.355, "bulk_modulus_gpa": 82.531, "shear_modulus_gpa": 41.495, "electronic_dielectric_constant": 3.056, "hse06_gap_between_levels_at_gamma_ev": 4.502, "failures": [], "structure_from_the_learned_potential": {"cubic_cell_side_angstrom": 10.907, "positions_angstrom": {"Al": [[3.978, 8.03, 4.053], [3.781, 0.113, 5.339], [0.579, 10.657, 5.862]], "Ca": [[6.632, 6.486, 2.949], [9.927, 6.133, 1.732], [7.704, 1.526, 1.116], [2.517, 3.277, 0.476], [10.423, 2.743, 7.908], [8.437, 0.676, 5.817], [9.429, 8.102, 5.483], [2.734, 0.629, 8.348], [5.821, 3.663, 8.259], [0.48, 0.639, 0.191], [4.636, 6.149, 6.266], [4.094, 6.383, 9.934], [7.604, 6.869, 9.71], [3.757, 10.7, 2.07]], "N": [[5.214, 1.884, 1.051], [2.937, 8.329, 8.179], [6.578, 9.023, 2.039], [0.384, 8.964, 6.79], [2.353, 10.467, 6.226], [9.217, 8.291, 2.917], [7.495, 9.68, 4.71], [9.52, 4.367, 3.285], [2.734, 7.666, 5.448], [10.385, 0.376, 4.629], [5.257, 10.474, 6.454], [0.993, 10.051, 9.385], [0.027, 6.421, 5.257], [6.312, 4.26, 2.064], [3.015, 6.018, 1.173], [0.786, 5.15, 7.766], [3.578, 3.685, 2.736], [5.182, 1.273, 8.934], [10.07, 5.356, 10.183]], "O": [[8.471, 3.566, 0.415], [7.945, 5.458, 5.3], [10.039, 4.02, 5.979], [5.555, 4.154, 5.75], [5.703, 2.245, 3.772], [7.99, 3.949, 7.654], [9.275, 6.248, 7.293], [5.076, 10.328, 0.138], [6.327, 1.848, 6.512], [7.837, 6.104, 0.984], [8.859, 0.538, 10.336], [3.134, 8.474, 2.499], [4.541, 9.896, 4.137], [3.21, 1.488, 4.422], [1.079, 3.132, 3.735], [10.75, 2.597, 10.107], [6.296, 4.805, 10.189], [2.704, 8.437, 10.873], [1.961, 4.852, 9.796], [3.732, 4.842, 7.961], [8.514, 0.031, 2.615], [0.077, 10.275, 2.104], [0.208, 3.973, 1.292], [6.62, 6.246, 7.604], [5.615, 7.643, 10.766], [5.531, 7.898, 5.082], [0.72, 7.747, 1.547], [4.426, 6.287, 3.56], [3.065, 1.101, 10.532], [10.154, 1.846, 2.237], [10.535, 0.469, 7.366], [2.142, 1.506, 2.025], [0.798, 8.496, 3.962], [7.473, 0.087, 8.022], [7.326, 9.304, 10.186], [9.3, 9.35, 8.626], [7.914, 2.858, 4.913], [0.792, 7.338, 9.572], [1.961, 2.734, 7.994], [1.912, 5.902, 3.542]], "Si": [[10.605, 5.511, 6.537], [10.05, 3.833, 10.846], [6.26, 2.867, 5.187], [2.406, 7.583, 1.331], [10.817, 8.717, 2.63], [2.19, 8.767, 6.718], [3.283, 5.433, 2.734], [5.222, 3.034, 2.333], [4.705, 1.006, 10.565], [6.119, 9.045, 0.426], [10.779, 9.875, 8.142], [5.9, 9.489, 5.187], [8.24, 10.358, 9.365], [7.131, 4.664, 0.669], [5.955, 0.614, 7.599], [8.885, 4.187, 4.775], [10.072, 0.42, 3.046], [2.24, 4.289, 8.202], [7.855, 5.408, 7.012], [7.883, 9.414, 3.018], [0.556, 5.768, 9.39], [1.382, 7.047, 4.606], [2.49, 2.412, 3.322], [10.692, 3.343, 2.768], [1.878, 8.589, 9.446]]}}, "structure_relaxed_by_dft": {"cubic_cell_side_angstrom": 10.883, "positions_angstrom": {"Al": [[3.984, 8.012, 4.042], [3.777, 0.116, 5.336], [0.577, 10.632, 5.851]], "Ca": [[6.645, 6.465, 2.988], [9.902, 6.121, 1.706], [7.688, 1.544, 1.134], [2.525, 3.294, 0.498], [10.388, 2.722, 7.87], [8.425, 0.668, 5.819], [9.422, 8.097, 5.446], [2.732, 0.633, 8.331], [5.812, 3.662, 8.243], [0.522, 0.66, 0.188], [4.622, 6.131, 6.251], [4.076, 6.39, 9.874], [7.594, 6.861, 9.688], [3.759, 10.677, 2.077]], "N": [[5.184, 1.879, 1.06], [2.945, 8.299, 8.162], [6.53, 8.997, 2.052], [0.385, 8.935, 6.774], [2.351, 10.435, 6.218], [9.194, 8.272, 2.888], [7.489, 9.656, 4.7], [9.478, 4.36, 3.255], [2.731, 7.64, 5.435], [10.35, 0.357, 4.619], [5.246, 10.449, 6.452], [0.997, 10.033, 9.362], [0.019, 6.41, 5.222], [6.309, 4.243, 2.082], [3.024, 5.996, 1.156], [0.788, 5.156, 7.739], [3.567, 3.679, 2.748], [5.163, 1.291, 8.917], [10.035, 5.356, 10.151]], "O": [[8.449, 3.566, 0.413], [7.918, 5.446, 5.28], [10.018, 4.015, 5.955], [5.54, 4.144, 5.733], [5.69, 2.215, 3.768], [7.98, 3.946, 7.645], [9.252, 6.25, 7.267], [5.053, 10.308, 0.131], [6.32, 1.846, 6.512], [7.81, 6.102, 0.988], [8.843, 0.55, 10.335], [3.136, 8.452, 2.499], [4.533, 9.871, 4.139], [3.2, 1.495, 4.435], [1.063, 3.13, 3.741], [10.725, 2.596, 10.062], [6.266, 4.789, 10.175], [2.718, 8.442, 10.857], [1.95, 4.821, 9.768], [3.727, 4.821, 7.943], [8.49, 0.025, 2.598], [0.079, 10.253, 2.084], [0.213, 3.965, 1.278], [6.591, 6.228, 7.594], [5.597, 7.625, 10.723], [5.531, 7.876, 5.08], [0.73, 7.721, 1.534], [4.432, 6.271, 3.553], [3.038, 1.117, 10.507], [10.133, 1.842, 2.223], [10.488, 0.456, 7.349], [2.132, 1.501, 2.033], [0.796, 8.483, 3.946], [7.458, 0.077, 8.023], [7.321, 9.282, 10.196], [9.28, 9.314, 8.631], [7.899, 2.842, 4.901], [0.815, 7.324, 9.565], [1.943, 2.717, 7.933], [1.913, 5.89, 3.519]], "Si": [[10.582, 5.508, 6.511], [10.024, 3.829, 10.809], [6.245, 2.849, 5.177], [2.416, 7.562, 1.322], [10.798, 8.694, 2.608], [2.195, 8.739, 6.702], [3.289, 5.42, 2.722], [5.208, 3.026, 2.342], [4.683, 1.015, 10.548], [6.093, 9.024, 0.432], [10.752, 9.842, 8.127], [5.896, 9.47, 5.187], [8.229, 10.335, 9.367], [7.108, 4.656, 0.677], [5.941, 0.61, 7.594], [8.863, 4.175, 4.754], [10.047, 0.414, 3.032], [2.227, 4.27, 8.169], [7.833, 5.405, 6.992], [7.855, 9.389, 3.005], [0.553, 5.76, 9.367], [1.383, 7.03, 4.584], [2.479, 2.413, 3.33], [10.664, 3.341, 2.756], [1.891, 8.58, 9.431]]}}, "run_times": ["melt and quench on the learned potential PET-MAD-S 1.6 (with VASP's single points, to correct its pressure), 6 runs (98 to 103 atoms): 6,938 to 8,764 s each on 4 vCPUs (AMD EPYC).", "r²SCAN+rVV10 relaxation in VASP, 6 runs (98 to 103 atoms): 293 to 1,116 s each on 16 vCPUs (AMD EPYC).", "r²SCAN response to a field in VASP, 4 runs (98 to 103 atoms): 899 to 1,632 s each on 16 vCPUs (AMD EPYC, Intel Xeon).", "r²SCAN+rVV10 force constants in VASP, 4 runs (98 to 103 atoms): 409 to 888 s each on 16 vCPUs (AMD EPYC, Intel Xeon).", "r²SCAN+rVV10 elastic constants in VASP, 6 runs (98 to 103 atoms): 681 to 1,642 s each on 16 vCPUs (AMD EPYC, Intel Xeon).", "HSE06 levels in VASP, 4 runs (98 to 103 atoms): 113 to 228 s each on 16 vCPUs (AMD EPYC, Intel Xeon).", "r²SCAN optical spectrum in VASP, 4 runs (98 to 103 atoms): 574 to 938 s each on 16 vCPUs (AMD EPYC, Intel Xeon)."]}